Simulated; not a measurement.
{"series": "The resistance of the (32-52) twin boundary in WC type conductors", "what_changes": "the conductor, and with it any crystal structure and the boundary's lowest form, such as which element lies on its plane", "about": "These values are gathered from the members' own records, and the series may have further members that aren't given here. A pair of members is compared in the methods that have both. The methods disagree on it if two put it in opposite orders, each by more than any stated margin, and it's otherwise too close to tell if one is within that margin. Signs are counted likewise. A percentage is null where the mean size is within the margin. Agreement between methods doesn't show that they're right.", "quantities": [{"quantity": "the specific resistance at 300 K, in fΩ m²", "methods_and_checks": [{"for": ["MoP (WC type)", "TaN (WC type)"], "about": "Landauer transmission from plane-wave DFT, in r²SCAN, PBEsol and LAK (the meta-GGA of Lebeda, Aschebrock and Kümmel), across one flat, ordered boundary that r²SCAN relaxed from potentials' proposals. The resistance leaves out the perfect crystals' ballistic one. We found no usable measurement of the resistance of a boundary or fault in such a compound. On elemental metals' clean boundaries this method missed its lab check, as in earlier studies, since real polycrystals resisted up to several times as much."}, {"for": ["WC (WC type)"], "about": "Landauer transmission from plane-wave DFT, in r²SCAN, PBEsol, LAK (the meta-GGA of Lebeda, Aschebrock and Kümmel) and PBEsol+SOC (with spin–orbit coupling), across one flat, ordered boundary that r²SCAN relaxed from potentials' proposals. The resistance leaves out the perfect crystals' ballistic one. We found no usable measurement of the resistance of a boundary or fault in such a compound. On elemental metals' clean boundaries this method missed its lab check, as in earlier studies, since real polycrystals resisted up to several times as much."}], "members": [{"member": "MoP (WC type)", "r²SCAN": 3.1, "PBEsol": 2.88, "LAK": 3.34}, {"member": "TaN (WC type)", "note": "In r²SCAN, PBEsol and LAK: a crystal has few channels. ", "r²SCAN": 30.4, "PBEsol": 25.6, "LAK": 39.3}, {"member": "WC (WC type)", "r²SCAN": 5.33, "PBEsol": 5.08, "LAK": 5.41, "PBEsol+SOC": 5.75}], "agreement": {"margin": 0.02, "all methods": {"on_each_member's_sign": {"agree": 3, "disagree": 0}, "on_each_pair's_order": {"agree": 3, "disagree": 0}}, "PBEsol against r²SCAN": {"on_each_member's_sign": {"agree": 3, "disagree": 0}, "on_each_pair's_order": {"agree": 3, "disagree": 0}, "mean_difference": -1.76, "mean_absolute_difference_as_percent_of_the_mean_size": 13.6, "mean_absolute_difference_in_changes_between_members_as_percent_of_their_mean_size": 16.8}, "LAK against r²SCAN": {"on_each_member's_sign": {"agree": 3, "disagree": 0}, "on_each_pair's_order": {"agree": 3, "disagree": 0}, "mean_difference": 3.07, "mean_absolute_difference_as_percent_of_the_mean_size": 23.7, "mean_absolute_difference_in_changes_between_members_as_percent_of_their_mean_size": 32.3}}}]}